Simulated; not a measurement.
{"formula": "Ag5Au2Zn12", "space_group": "C2/m", "property": "Mössbauer parameters", "of": {"nucleus": "197Au"}, "method": {"name": "r²SCAN", "program": "dft", "known_error": "Those of linear gold(I) were 11 to 38% too small, and those of square-planar gold(III) up to 1.9 mm/s off, most of all where the measured one is near zero."}, "notes": ["Spin–orbit coupling is left out, which can move the gradients at and beside Au. In our tests it moved some heavy elements' by next to nothing, and Bi's in Bi₂Se₃ by over half.", "The line was fitted to shifts from −1.47 to +2.45 mm/s, so one outside that range may be further off."], "structure": {"cell": {"a": 12.25, "b": 8.222, "c": 5.925, "beta": 91.66}, "sites": [["Ag", "2a", 0, 0, 0], ["Ag", "4i", 0.2372, 0, 0.0335], ["Ag", "4i", 0.3213, 0, 0.5662], ["Au", "4h", 0, 0.2664, 0.5], ["Zn", "4i", 0.1104, 0, 0.4091], ["Zn", "4i", 0.4511, 0, 0.1953], ["Zn", "8j", 0.1051, 0.2729, 0.1148], ["Zn", "8j", 0.1884, 0.2311, 0.7114]], "relaxed_in": "r²SCAN", "starting_structure": "a calculated one from the Alexandria database"}, "values": {"sites": {"Au": {"isomer_shift_mm_per_s": null, "quadrupole_splitting_mm_per_s": 0.88, "Vzz_1e21_V_per_m2": 7.67, "asymmetry": 0.7, "Vzz_axis": "at 48° to its shortest bond (to Zn)"}}}, "ground_state": {"method": "r²SCAN", "program": "dft", "energy_above_hull_meV_per_atom": 50, "magnetic_order": "none"}, "notes_on_the_results": {"notes": ["The parameters are for atoms at rest. Velocities are for the γ ray of 77.3 keV. The splitting has the sign of eQVzz, for the ground level's tabulated quadrupole moment Q of +547 mb (Stone, IAEA, INDC(NDS)-0833, 2021).", "At Au the isomer shift comes out as +3.36 mm/s.", "At Au, a coarser mesh of k-points changes the quadrupole splitting by 0.05 mm/s.", "By Löwdin's projections in the DFT code, Au's d orbitals hold 9.77 electrons, and dxy + dx²−y² − (dxz + dyz)/2 − dz² is −0.01, with z along the axis of Vzz. These counts move charge from anions to cations, so they compare only between sites with like neighbours, and to about 0.03 electron. A positive imbalance makes Vzz more positive, but uneven p orbitals, which aren't counted, often outweigh it.", "The isomer shift is against a source in Pt, from the density at the nucleus by a straight line that is fitted to the measured shifts of 12 sites. It misses those by nearly a fifth of their range, so the shift isn't given as a value."]}, "run_times": {"this_property": ["r²SCAN single point with electric field gradients (19 atoms, 672 k-points): 57 s on 16 vCPUs (Intel Xeon).", "r²SCAN single point with electric field gradients on a coarser k-mesh as a check (19 atoms, 288 k-points): 1.9 min on 4 vCPUs (Intel Xeon).", "r²SCAN single point (19 atoms, 288 k-points): 74 s on 16 vCPUs (Intel Xeon).", "Together these used 42 vCPU-minutes."]}}